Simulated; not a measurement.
{"stack_from_the_bottom_up": "PtSi(010) | about 7.5 Cl atoms per nm² | PtSi(010)", "subject": "The electrical resistance and the adhesion of a join that holds foreign atoms, such as an etch, a precursor or the air leaves, as at the floor of a via in a chip's wiring.", "series": ["Conductors on both sides of about 7.5 Cl atoms per nm² (what changes is the conductor)", "About 7.5 foreign atoms per nm² between two crystals of PtSi(010) (what changes is their element)"], "method": {"structure": "Plane-wave PAW r²SCAN in our DFT code, at 0 K, with a smooth cutoff centred on 570 eV and no spin–orbit coupling. The slab has 117 atoms and 67 Å², with vacuum beyond it and a dipole correction. Its crystals share one plane lattice, at which each bulk was relaxed along the normal. Each lead's outer planes keep that bulk's spacing, and the upper ones move as one block. The rest was relaxed with 12 k-points in the plane and 0.2 eV of Gaussian smearing, without spin.", "search": "The learned potentials PET-MAD-XS and PET-MAD proposed forms, in 2,790 relaxations and short anneals. Those varied each crystal's translation and twin, the foreign atoms' places, those of a compound's unlike atoms, and the number of each lead's atoms at its face (by whole formula units), which come from or go to its bulk. The first, independent searches ended 0.04, 0.06, 0.06 and 0.07 J/m² over PET-MAD's lowest, and others went on from their forms, so a lower one may well exist. r²SCAN relaxed 13 forms, and the lowest that kept both leads' crystals whole is given, whose start PET-MAD had put 0.07 J/m² over its own. The faces, their orientation and the repeat were chosen, and the foreign atoms were kept at the join and from forming a gas's molecules, so their loss wasn't tried.", "resistance": "Landauer transmission at zero bias between two semi-infinite perfect crystals, from plane-wave PAW DFT in our DFT code, in r²SCAN, PBEsol, LAK (the meta-GGA of Lebeda, Aschebrock and Kümmel) and PBEsol+SOC (with spin–orbit coupling), all on one structure. The junction's potential comes from a slab of 197 atoms, with about 15 Å or more of each crystal, k-points that span 38 Å or more, a Gaussian smearing of 0.1 eV and no search for lower electronic states. Each crystal's potential comes from a bulk run of its own. The plane waves fade out smoothly around 570 eV in r²SCAN, 390 eV in PBEsol, 570 eV in LAK and 390 eV in PBEsol+SOC. The conductance per area, G, is averaged over the electrons' energies at 300 K, with the atoms at rest, and is summed over 570 inequivalent k-points in r²SCAN, which the program refined. With G₁ and G₂ the perfect crystals' ballistic conductances, the specific resistance is 1/G − (1/G₁ + 1/G₂)/2, a formula that takes the arriving electrons' directions to be randomised. 1 fΩ m² is 10⁻¹⁵ Ω m².", "adhesion": "The work of separation is the least that was found for a cut at the join, with the foreign atoms free to take any place on either face, so a fast crack may need more. The leads' atoms only relax after each such move, though that can rebuild a face. None comes from or goes to the bulk on parting, so the faces keep any vacancies of the join. The potentials relaxed 926 partings, and r²SCAN their best 6. Those came from two independent searches, whose works differed by 0.05 J/m² (16.1%). They tried other places for the foreign atoms only in cuts that ran among them or within about a plane of the nearest, though then from any depth, and only relaxed the other cuts. Each half keeps the stack's plane lattice, and was shaken and relaxed by r²SCAN, with no other search for reconstructions. The energies are single points with 24 k-points and 0.15 eV of smearing, extrapolated to none, each with a search for lower electronic states, which tries other magnetic orders in r²SCAN only. PBEsol and RPBE use r²SCAN's structures, scaled evenly to their own mean volume of the two leads."}, "checks_and_errors": {"resistance": "This method missed its lab check. On sharp joins of 27 pairs of elemental metals, the main method differed from the resistances measured in cold, mostly sputtered multilayers by a factor of 1.8 on average, with 16 too high, and several off by over threefold. A magnet counted by a quarter of the sum of its two spins' resistances. Without the 4 pairs that mix most in those samples the mean factor was 1.6. Where two pairs' measurements differ by over 75%, it ordered them rightly 83% of the time. Through a layer of h-BN it was many orders of magnitude under the one measurement, whose transferred sheet may not have been in clean contact. We found no usable measurement for a conducting liner, a residue or a compound's join. As a second code, SIESTA with TBtrans repeated 88 of our smaller junctions in PBEsol, on the same structures and by the same formula. Of those, 53 had a liner or residue, and 81 were drawn at random. It gave no result on 2 more. It hadn't finished 2 more. Our DFT code's whole resistance differed from SIESTA's by a median 1.9%, and by at most 17%.", "adhesion": "Works of adhesion missed our lab check, on 12 similar pairs, nearly all with Cu. Clean cells at 0 K differed from the measurements, most of which were made hot, by 99% of their size on average (10 too high).", "our_tests_of_these_stacks": "In 12 stacks, longer leads with refined k-points moved the resistance by under 4%, but by 9% through graphene. In eight, denser k-points moved the work by under 1%. The structure is far less sure. Nearly tied forms have differed twofold in resistance. In ten such joins a repeat of 1.6 to 2 times the area, with nearly the same amount, changed the resistance by a median 11% and by up to 33%. It changed the work by a median 11% and by up to 43%, except that the weakest join's doubled. Those changes include any misses of the searches. In 12 drawn at random, a search of twice the effort from another seed ended over 0.01 J/m² lower twice and higher twice, by up to 0.09 J/m² (about 4% of a typical work). ", "limits": "A join with foreign atoms is in the lowest form that was found with the conductors' faces free to rearrange, and not as a process would leave it. Leads of one conductor are aligned or twinned, so their clean join has no ordinary grain boundary and little or no resistance, whereas two conductors' has its own. The repeat is too small for wide islands. Semilocal functionals can make an oxide or a halide conduct too well."}, "layers_in_r²SCAN": {"lower PtSi": {"crystal": "MnP type", "axes_of_its_indices_A": [5.6, 3.6, 6.0], "surface_cells": 2, "principal_strains_in_the_plane_percent": [0.0, 0.0], "strain_along_the_normal_percent": 0.0}, "Cl": {"atoms": {"Cl": 5}, "atoms_per_nm2": 7.5, "range_of_their_heights_A": 1.85}, "upper PtSi": {"crystal": "MnP type", "axes_of_its_indices_A": [5.6, 3.6, 6.0], "surface_cells": 2, "principal_strains_in_the_plane_percent": [0.0, 0.0], "strain_along_the_normal_percent": 0.0, "least_angle_between_its_closest_rows_and_those_of_the_crystal_below_deg": 0}, "the_conductor's_atoms_at_the_join_beyond_two_perfect_faces": 0}, "resistance": {"by_method": {"r²SCAN": {"specific_resistance_fOhm_m2": 12.1, "conductance_per_fOhm_m2": 0.06932, "perfect_crystal's_ballistic_conductance_per_fOhm_m2": 0.429, "percent_of_channels_reflected": 83.9, "program's_estimate_of_the_k_sum's_error_in_the_conductance_percent": 1.0}, "PBEsol": {"specific_resistance_fOhm_m2": 11.2, "conductance_per_fOhm_m2": 0.07411, "perfect_crystal's_ballistic_conductance_per_fOhm_m2": 0.432, "percent_of_channels_reflected": 82.9, "program's_estimate_of_the_k_sum's_error_in_the_conductance_percent": 1.0}, "LAK": {"specific_resistance_fOhm_m2": 12.5, "conductance_per_fOhm_m2": 0.06725, "perfect_crystal's_ballistic_conductance_per_fOhm_m2": 0.426, "percent_of_channels_reflected": 84.2, "program's_estimate_of_the_k_sum's_error_in_the_conductance_percent": 1.0}, "PBEsol+SOC": {"specific_resistance_fOhm_m2": 11.1, "conductance_per_fOhm_m2": 0.07355, "perfect_crystal's_ballistic_conductance_per_fOhm_m2": 0.403, "percent_of_channels_reflected": 81.8, "change_in_the_resistance_on_every_other_k_point_percent": 2.7}}, "range_across_methods_as_percent_of_their_mean": 12.0, "what_it_adds_to_a_via_of_10_by_10_nm_in_r²SCAN_ohm": 121}, "adhesion": {"the weakest cut": {"Cl_atoms_on_each_half": {"lower": 3, "upper": 2}, "outer_layers_of_each_relaxed_half_ending_at_its_face": {"lower": "4 Pt + 4 Si / 4 Si + 3 Pt / 3 Cl", "upper": "4 Pt + 4 Si / 5 Pt + 3 Si (over 0.7 Å) / 1 Si / 2 Cl"}, "work_functions_of_the_parted_faces_in_r²SCAN_eV": {"lower half": 5.31, "upper half": 5.14}}}, "other_low_forms": [{"r²SCAN_energy_over_the_given_form_J_m2": 0.007, "the_conductor's_atoms_at_the_join_beyond_two_perfect_faces": 2, "r²SCAN_specific_resistance_fOhm_m2": 6.34, "doubts": ["Some of these results are doubtful; see the notes after them."], "notes_on_the_results": {"doubts": ["In r²SCAN: a crystal's potential in the slab strays from its bulk's by over 0.15 eV somewhere, so the slab may be too short."]}}, {"r²SCAN_energy_over_the_given_form_J_m2": 0.025, "the_conductor's_atoms_at_the_join_beyond_two_perfect_faces": 2, "r²SCAN_specific_resistance_fOhm_m2": 9.37}], "with_copper_for_comparison": {"Cu(111) | about 7.5 Cl atoms per nm² | Cu(111)": {"specific_resistance_fOhm_m2": {"r²SCAN": 3.69, "PBEsol": 2.92, "LAK": 4.34}}}, "bonds_and_charges_in_r²SCAN": {"Cl": {"its_atoms": {"Cl": {"atoms": 5, "mean_bader_charge_e": -0.76}}, "their_neighbours": {"Cl-Si": {"shortest_A": 2.07, "within_2.56_A": {"for_each_atom": 1.0, "mean_A": 2.08}}, "Cl-Cl": {"shortest_A": 3.34}, "Cl-Pt": {"shortest_A": 3.08}}, "the_leads'_atoms_within_its_range_of_heights": {"Si": {"atoms": 1, "mean_bader_charge_e": 1.54}}, "the_leads'_atoms_that_it_touches_beyond_that_range": {"Si": {"atoms": 5, "mean_bader_charge_e": 1.67}}}, "the leads' deeper relaxed planes": {"lower PtSi": {"Pt": {"atoms": 12, "mean_bader_charge_e": -1.2}, "Si": {"atoms": 12, "mean_bader_charge_e": 1.26}}, "upper PtSi": {"Si": {"atoms": 12, "mean_bader_charge_e": 1.3}, "Pt": {"atoms": 12, "mean_bader_charge_e": -1.2}}}, "net_bader_charge_e_per_nm2": {"Cl": -5.7}}, "notes": ["From the bottom up, the repeat's layers of atoms around the Cl are 4 Pt + 4 Si / 4 Si + 3 Pt / 2 Cl + 1 Pt (over 0.7 Å) / 3 Cl + 1 Si / 4 Pt + 3 Si / 4 Pt + 4 Si, with 1.6, 1.7, 1.7, 1.9 and 1.6 Å between their mean heights. The plane there that the fewest bonds between the leads' atoms cross has 9% as many as in the lower crystal, counting a bond as fading from 2.49 to 2.78 Å.", "On parting, 2 Si + 1 Pt of the leads moved by over 1 Å (up to 4.8), and the work includes whatever that rebuilding gains.", "A small or negative work, as in RPBE, is unsure, since these methods have no long-range dispersion and only r²SCAN relaxed the gap."], "structure": {"about": "The relaxed slab. Its first 24 atoms and its next 24 are perfect crystal, which the lower and the upper lead continue.", "cell_A": [[8.1829, 0.0, 0.0], [0.4734, 8.1692, 0.0], [0.0, 0.0, 41.0]], "atoms_A": [["Pt", 7.396, 1.799, 10.11], ["Pt", 3.541, 5.884, 10.11], ["Pt", 1.628, 0.217, 10.11], ["Pt", 5.956, 4.301, 10.11], ["Si", 5.935, 6.717, 10.11], ["Si", 1.607, 2.633, 10.11], ["Si", 4.985, 1.96, 10.11], ["Si", 1.13, 6.044, 10.11], ["Pt", 5.772, 0.16, 8.305], ["Pt", 1.917, 4.245, 8.305], ["Pt", 3.357, 1.743, 8.305], ["Pt", 7.685, 5.827, 8.305], ["Si", 7.706, 3.412, 8.305], ["Si", 3.852, 7.496, 8.305], ["Si", 0.0, 0.0, 8.305], ["Si", 4.328, 4.084, 8.305], ["Pt", 7.396, 1.799, 6.5], ["Pt", 3.541, 5.884, 6.5], ["Pt", 1.628, 0.217, 6.5], ["Pt", 5.956, 4.301, 6.5], ["Si", 5.935, 6.717, 6.5], ["Si", 1.607, 2.633, 6.5], ["Si", 4.985, 1.96, 6.5], ["Si", 1.13, 6.044, 6.5], ["Si", 6.145, 5.04, 29.502], ["Si", 1.817, 0.956, 29.502], ["Si", 6.621, 1.628, 29.502], ["Si", 2.766, 5.713, 29.502], ["Pt", 2.787, 3.297, 29.502], ["Pt", 7.116, 7.382, 29.502], ["Pt", 0.373, 4.879, 29.502], ["Pt", 4.227, 0.795, 29.502], ["Si", 1.16, 3.08, 31.307], ["Si", 5.488, 7.165, 31.307], ["Si", 0.683, 6.492, 31.307], ["Si", 4.538, 2.407, 31.307], ["Pt", 4.517, 4.823, 31.307], ["Pt", 0.189, 0.739, 31.307], ["Pt", 6.932, 3.241, 31.307], ["Pt", 3.077, 7.326, 31.307], ["Si", 6.145, 5.04, 33.112], ["Si", 1.817, 0.956, 33.112], ["Si", 6.621, 1.628, 33.112], ["Si", 2.766, 5.713, 33.112], ["Pt", 2.787, 3.297, 33.112], ["Pt", 7.116, 7.382, 33.112], ["Pt", 0.373, 4.879, 33.112], ["Pt", 4.227, 0.795, 33.112], ["Pt", 7.567, 1.736, 17.089], ["Pt", 1.666, 0.03, 16.96], ["Pt", 6.0, 4.149, 17.018], ["Si", 1.619, 2.479, 17.29], ["Si", 5.117, 1.99, 17.312], ["Si", 1.282, 6.034, 17.111], ["Pt", 5.755, 0.173, 15.425], ["Pt", 1.904, 4.247, 15.632], ["Pt", 3.386, 1.759, 15.612], ["Pt", 7.668, 5.828, 15.378], ["Si", 7.739, 3.42, 15.485], ["Si", 3.92, 7.357, 15.751], ["Si", 8.587, 8.139, 15.467], ["Si", 4.268, 4.126, 15.52], ["Pt", 7.413, 1.818, 13.664], ["Pt", 3.552, 5.89, 13.83], ["Pt", 1.606, 0.201, 13.645], ["Pt", 5.921, 4.271, 13.617], ["Si", 5.91, 6.716, 13.693], ["Si", 1.632, 2.629, 13.746], ["Si", 4.971, 1.952, 13.771], ["Si", 1.159, 6.052, 13.687], ["Pt", 5.752, 0.161, 11.88], ["Pt", 1.909, 4.267, 11.932], ["Pt", 3.357, 1.747, 11.932], ["Pt", 7.673, 5.85, 11.908], ["Si", 7.716, 3.423, 11.901], ["Si", 3.833, 7.484, 11.948], ["Si", 8.169, 0.008, 11.889], ["Si", 4.297, 4.069, 11.881], ["Si", 6.359, 4.911, 22.315], ["Si", 1.841, 0.943, 22.431], ["Si", 5.705, 8.065, 20.618], ["Si", 2.782, 5.527, 22.332], ["Pt", 2.83, 3.1, 22.62], ["Pt", 7.093, 7.195, 22.411], ["Pt", 0.551, 4.799, 22.605], ["Pt", 4.238, 0.655, 22.495], ["Si", 1.068, 3.001, 24.124], ["Si", 5.463, 7.182, 24.095], ["Si", 0.653, 6.522, 24.15], ["Si", 4.708, 2.429, 23.975], ["Pt", 4.561, 4.897, 23.955], ["Pt", 0.144, 0.753, 24.275], ["Pt", 6.893, 3.328, 24.215], ["Pt", 2.983, 7.276, 24.063], ["Si", 6.137, 5.04, 25.877], ["Si", 1.839, 0.974, 25.924], ["Si", 6.59, 1.639, 25.884], ["Si", 2.758, 5.705, 25.896], ["Pt", 2.796, 3.29, 25.888], ["Pt", 7.069, 7.373, 25.925], ["Pt", 0.4, 4.91, 26.0], ["Pt", 4.223, 0.81, 25.832], ["Si", 1.162, 3.099, 27.697], ["Si", 5.471, 7.166, 27.716], ["Si", 0.693, 6.519, 27.737], ["Si", 4.516, 2.405, 27.678], ["Pt", 4.512, 4.831, 27.684], ["Pt", 0.186, 0.758, 27.69], ["Pt", 6.914, 3.234, 27.713], ["Pt", 3.077, 7.343, 27.699], ["Cl", 2.434, 2.939, 19.149], ["Cl", 0.614, 0.492, 20.797], ["Cl", 0.385, 5.631, 18.945], ["Cl", 5.978, 3.961, 20.513], ["Si", 5.618, 6.445, 17.132], ["Pt", 5.771, 0.088, 18.452], ["Cl", 3.385, 6.065, 20.412]]}, "run_times": ["r²SCAN relaxation of a bulk crystal, in our DFT code (8 atoms): 27 s on 16 vCPUs (AMD EPYC).", "r²SCAN relaxation of the bulk crystals on their common plane lattice, in our DFT code (8 atoms): 110 s on 16 vCPUs (Intel Xeon).", "search for the stack's forms with the learned potentials PET-MAD-XS and PET-MAD, 10 runs (119 atoms): 1,332 to 6,060 s each on 16 vCPUs (AMD EPYC, Intel Xeon).", "r²SCAN relaxation of the stack, in our DFT code, 13 runs (115 to 121 atoms): 654 to 6,773 s each on 16 vCPUs (AMD EPYC, Intel Xeon).", "r²SCAN single point of a strained bulk crystal, in our DFT code (8 atoms): 144 s on 16 vCPUs (Intel Xeon).", "r²SCAN single point, in our DFT code, 3 runs (117 to 119 atoms): 56 to 59 s each on one H100.", "search for the weakest cut with the learned potentials PET-MAD-XS and PET-MAD, 2 runs (117 atoms): 352 to 535 s each on 16 vCPUs (AMD EPYC).", "r²SCAN relaxation of one of the parted halves, in our DFT code, 12 runs (57 to 60 atoms): 144 to 621 s each on 16 vCPUs (AMD EPYC, Intel Xeon).", "r²SCAN single point, in our DFT code, 2 runs (58 to 59 atoms): 2,293 to 2,459 s each on 16 vCPUs (Intel Xeon).", "PBEsol relaxation of a bulk crystal, in our DFT code (8 atoms): 21 s on 16 vCPUs (AMD EPYC).", "PBEsol single point, in our DFT code, 2 runs (58 to 59 atoms): 1,152 to 1,168 s each on 16 vCPUs (Intel Xeon).", "RPBE relaxation of a bulk crystal, in our DFT code (8 atoms): 25 s on 16 vCPUs (AMD EPYC).", "RPBE single point, in our DFT code, 2 runs (58 to 59 atoms): 826 to 1,246 s each on 16 vCPUs (Intel Xeon).", "PBEsol single point, in our DFT code (117 atoms): 29 s on one H100.", "RPBE single point, in our DFT code (117 atoms): 31 s on one H100.", "r²SCAN transmission in our DFT code, 4 runs (197 to 199 atoms): 83 to 278 s each on one H100.", "PBEsol transmission in our DFT code, 2 runs (197 atoms): 53 to 195 s each on one H100.", "LAK transmission in our DFT code, 2 runs (197 atoms): 87 to 302 s each on one H100.", "PBEsol+SOC transmission in our DFT code (197 atoms): 263 s on one H100."]}